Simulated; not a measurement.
{"subject": "ZnSe with Li on 3.12% of the Zn sites (6.9×10²⁰ cm⁻³)", "series": ["Dopants on 3.12% of the Zn sites of ZnSe (6.9×10²⁰ cm⁻³)", "Li on Zn in ZnSe"], "host": {"name": "ZnSe", "space_group": "F-43m", "conventional_vectors_ang": {"a": [5.667, 0.0, 0.0], "b": [0.0, 5.667, 0.0], "c": [0.0, 0.0, 5.667]}, "about": "Its lattice was relaxed beforehand in our DFT code, with r²SCAN.", "conduction_edge_at": "Γ", "valence_edge_at": "Γ"}, "cell": {"about": "One neutral dopant in a periodic cell with the undoped lattice, so the dopants form an ordered array, all of them substitutional, with no pairs, clusters or compensating defects. It doesn't show whether so much can be dissolved, or how much of it would be active in a real sample. In particular, one neutral dopant can't form a negative DX centre by taking another's electron.", "formula": "Zn31Se32Li", "nearest_dopants_apart_ang": 11.3, "vectors_ang": [[11.333, 0.0, 0.0], [0.0, 11.333, 0.0], [0.0, 0.0, 11.333]]}, "structure": {"method": "r²SCAN in VASP 6.6.1 (our patched build), on a k-mesh of 3×3×3, through Γ, with our own optimiser. PBEsol first relaxed 6 starts with no symmetry in a cell of 64 atoms: the dopant on its site, with its neighbours moved out or in, with a bond broken in either of two ways, and shaken. r²SCAN then relaxed the lowest few there, each with the symmetry that it nearly had, and the best once more with no symmetry and a bond stretched. A form with less symmetry is taken only if it's lower by about 0.03 eV. In r²SCAN, a dopant whose valence differs from the replaced atom's began with a moment, and unless one is given lost it, or was lower without it. A hybrid's own relaxation, which wasn't run, might trap a carrier that this leaves free.", "site": "Zn site, beside 4 Se", "point_group": "-43m", "keeps_the_site's_symmetry": true, "dopant's_move_ang": 0.0, "bonds_ang": ["Se 2.478", "Se 2.478", "Se 2.478", "Se 2.478"], "the_replaced_atom's_bonds_ang": ["Se 2.454", "Se 2.454", "Se 2.454", "Se 2.454"], "atoms_near_the_dopant_ang": ["Li 0.000 0.000 0.000", "Se -1.431 1.431 -1.431", "Se -1.431 -1.431 1.431", "Se 1.431 1.431 1.431", "Se 1.431 -1.431 -1.431", "Zn 0.032 2.822 2.822", "Zn -0.032 2.822 -2.822", "Zn -0.032 -2.822 2.822", "Zn 0.032 -2.822 -2.822", "Zn 2.822 0.032 2.822", "Zn 2.822 -0.032 -2.822", "Zn 2.822 2.822 0.032", "Zn 2.822 -2.822 -0.032", "Zn -2.822 -0.032 2.822", "Zn -2.822 0.032 -2.822", "Zn -2.822 2.822 -0.032", "Zn -2.822 -2.822 0.032"]}, "lattice_strain": {"method": "r²SCAN in VASP 6.6.1 (our patched build): the doped cell's stress, less the undoped cell's and corrected for the plane waves' cutoff and the forces left on its atoms, over the host's stiffness. This is the strain that would free the cell, to first order, averaged over the dopant's orientations. It includes the free carriers' own effect. The bands below are at the undoped lattice, and the gap's further change is the undoped host's under this strain, in r²SCAN.", "known_error": "Against measured lattices, for 17 dopants in Si, Ge, diamond, GaAs, GaSb and two oxides, the median error in the strain over the dopants' density was 0.25 Å³, or 9%, with every sign right, which passed our check. In those oxides, Nb's in SrTiO₃ was 1% too large, and Sn's in In₂O₃ 37% too small. It has no layered host.", "mean_linear_strain_percent": -0.026, "linear_strain_over_the_dopants'_density_ang3": -0.38, "gap's_further_change_eV": 0.003}, "bands": {"method": "Each method is a self-consistent run in VASP 6.6.1 (our patched build) on the structure above, with a Gaussian smearing of 0.08 eV and no spin–orbit coupling. Our own script unfolds its orbitals by projecting them on the host's Bloch states. A doped cell's band edge is where most of the weight of the host's edge state has gone, so the dopant's own states may lie in the gap beyond it. Where the dopant splits degenerate states, an edge or valley is the mean of those that fold onto one k-point of the cell. Changes are from the same cell with no dopant, and an edge's own shift is against the mean potential at the cores of the host's atoms beyond the dopant's neighbours. A share on an atom is that of the weight within all the atoms' spheres. Carriers count as free where over half of their orbital (or 35%, if that gives a whole number of them) lies on the host's few states nearest the edge, or nearly all on its nearest dozen, and the edge itself holds some. Two filled orbitals that share one such state evenly count as one. The plane waves reach 430 eV, with the PAW files Li_GW, Se_GW and Zn_GW. The undoped host's Fermi surface for that many carriers comes from fine k-meshes of its primitive cell, in the same method, at 0 K, and gives the rigid bands' values. The unfolded band's shift and slope at 4 pairs of k-points then give the values with the dopant, and those with the same carriers in a uniform background in its place. Those points lie away from the array's Bragg planes, on HSE06's surface for the nearest of 0.5, 1, 2 or 3 carriers in the cell. An ordered array also slows an orbital just by mixing in the host's states that it folds nearby, as a random alloy wouldn't. So the slope is divided by that which the same mixture of up to 14 of the nearest would have in the rigid bands. The Fermi level and the edges keep the array's repulsion between those states, except among nearly level ones, whose mean is taken. The optical mass is ne²/ε₀ωp², with ωp unscreened, so a measured plasma edge lies lower by about √ε∞. It has no enhancement by phonons. None of these functionals has the carriers' dynamical screening, which narrows a real doped crystal's gap, and only the hybrid has part of their exchange. The absorption edge is the lowest vertical transition that the carriers don't block, whether or not it's allowed, with no excitons or band tails. The band that holds no carriers is taken to shift as its edge does. The array folds host states near the valence edge onto each other, and the dopant's self-consistent potential mixes them. The scattering potential is the root-mean-square matrix element between those that first become nearly level, about 0.19 eV from the edge and 0.55 Å⁻¹ apart, times the cell's volume. Where a second band is nearly level at the same wavevector, the mean includes the element with it too, which may be zero by symmetry. In the Born approximation the rate of scattering between them goes as its square. It isn't a mobility, and says nothing of scattering between other states. It's left out where the dopant mixes them strongly with further levels.", "known_error": "The masses missed our check against measured plasma energies: for 10 pairs of host and dopant, HSE06's median error was 32%, and the meta-GGAs' 19 to 34%. In HSE06, Mo in In₂O₃ got no mass, and counts as a miss. P in Ge was within 1%, Sn in In₂O₃ about 10% too light, C in GaAs 45% too heavy, and Nb in SrTiO₃ 65% too light. Two labs' masses for Al in ZnO themselves differ by a factor of 1.8. The rise of the absorption edge, or of the Fermi level over the valence edge, missed our check: for 10 donors in oxides and GaN, HSE06's was always above the measured one, by a median of 0.24 eV, or 82%, and the meta-GGAs' by 0.23 to 0.29 eV. It had the right order in 39 of the 41 pairs of one lab's samples that differ by over 0.05 eV. The gap's narrowing by carriers missed our check: for Si in β-Ga₂O₃ and Zn in GaAs, HSE06 gave only about 12% of that inferred from measurements, and the meta-GGAs about 5%. In our tests on F in ZnO and Al in Si, a cutoff of 620 eV with finer grids moved the meta-GGAs' change of gap, Fermi level and mass by at most 1%. For Al in 54 atoms of Si, a finer k-mesh moved HSE06's by 3%, 1% and under 1%. The array's shape matters. For 147 dopants in two shapes of cell, scaled to one concentration, r²SCAN's change of gap differed by a median of 0.012 eV (28% of it), and for one in ten by over 0.04 eV, or more than its own size. Between two shapes of cell, for 120 donors and acceptors in r²SCAN, the dopant's effect on the Fermi level differed by a median of 0.006 eV (2% of its depth), and for one in ten by over 0.04 eV (9%). Its effect on the mass differed by under 4% of the mass for nine in ten. ", "HSE06, a screened hybrid": {"k_mesh": "2×2×2, shifted off Γ", "spin": "It was run without spin.", "outcome": "Each dopant gives 1 free hole to the host's valence band, or 6.9×10²⁰ cm⁻³.", "undoped_gap_eV": 2.381, "gap_change_eV": 0.035, "conduction_edge": {"shift_eV": 0.106, "weight_kept_percent": 97, "on_the_dopant_percent": 0.3}, "valence_edge": {"shift_eV": 0.071, "weight_kept_percent": 98, "on_the_dopant_percent": 0.4}, "free_holes": {"with_the_dopant": {"fermi_level_below_the_valence_edge_eV": 0.145, "fermi_level_below_the_conduction_edge_eV": 2.561, "absorption_edge's_rise_eV": 0.303, "optical_mass_in_electron_masses": 0.677, "unscreened_plasma_energy_eV": 1.18}, "undoped_in_a_uniform_background": {"gap_change_eV": -0.003, "fermi_level_below_the_valence_edge_eV": 0.151, "absorption_edge's_rise_eV": 0.271, "optical_mass_in_electron_masses": 0.659, "unscreened_plasma_energy_eV": 1.2}, "undoped_with_rigid_bands": {"fermi_level_below_the_valence_edge_eV": 0.147, "absorption_edge's_rise_eV": 0.271, "optical_mass_in_electron_masses": 0.663, "unscreened_plasma_energy_eV": 1.2, "states_at_the_fermi_level_per_eV_cm3": 7.1e+21}}, "band_at_the_fermi_surface": {"slope_over_the_undoped_band's": 0.98, "at_each_pair_of_k_points": [0.99, 0.98, 0.98, 0.98], "with_only_the_seven_nearest_put_down_to_the_array": 0.97, "with_the_array's_own_slowing": 0.96, "weight_kept_percent": 97, "on_the_dopant_percent": 0.5, "on_the_replaced_atom_when_undoped_percent": 0.6}, "scattering_potential_for_holes_eV_ang3": 5.0}, "r²SCAN, a meta-GGA": {"k_mesh": "6×6×6, shifted off Γ", "spin": "It was run without spin.", "outcome": "Each dopant gives 1 free hole to the host's valence band, or 6.9×10²⁰ cm⁻³.", "undoped_gap_eV": 1.851, "gap_change_eV": 0.061, "conduction_edge": {"shift_eV": 0.107, "weight_kept_percent": 97, "on_the_dopant_percent": 0.3}, "valence_edge": {"shift_eV": 0.047, "weight_kept_percent": 98, "on_the_dopant_percent": 0.4}, "free_holes": {"with_the_dopant": {"fermi_level_below_the_valence_edge_eV": 0.137, "fermi_level_below_the_conduction_edge_eV": 2.048, "absorption_edge's_rise_eV": 0.32, "optical_mass_in_electron_masses": 0.71, "unscreened_plasma_energy_eV": 1.16}, "undoped_in_a_uniform_background": {"gap_change_eV": 0.019, "fermi_level_below_the_valence_edge_eV": 0.143, "absorption_edge's_rise_eV": 0.284, "optical_mass_in_electron_masses": 0.69, "unscreened_plasma_energy_eV": 1.17}, "undoped_with_rigid_bands": {"fermi_level_below_the_valence_edge_eV": 0.143, "absorption_edge's_rise_eV": 0.265, "optical_mass_in_electron_masses": 0.686, "unscreened_plasma_energy_eV": 1.18, "states_at_the_fermi_level_per_eV_cm3": 7.3e+21}, "rigid_bands'_change_with_spin_orbit_coupling": {"fermi_level's_depth_eV": 0.086, "optical_mass_percent": 22}}, "band_at_the_fermi_surface": {"slope_over_the_undoped_band's": 0.97, "at_each_pair_of_k_points": [0.97, 0.97, 0.97, 0.97], "with_only_the_seven_nearest_put_down_to_the_array": 0.96, "with_the_array's_own_slowing": 0.95, "weight_kept_percent": 97, "on_the_dopant_percent": 0.5, "on_the_replaced_atom_when_undoped_percent": 0.7}, "scattering_potential_for_holes_eV_ang3": 4.0}, "TASK, a meta-GGA made for band gaps": {"k_mesh": "6×6×6, shifted off Γ", "spin": "It was run without spin.", "outcome": "Each dopant gives 1 free hole to the host's valence band, or 6.9×10²⁰ cm⁻³.", "undoped_gap_eV": 2.813, "gap_change_eV": 0.057, "conduction_edge": {"shift_eV": 0.099, "weight_kept_percent": 97, "on_the_dopant_percent": 0.2}, "valence_edge": {"shift_eV": 0.043, "weight_kept_percent": 98, "on_the_dopant_percent": 0.3}, "free_holes": {"with_the_dopant": {"fermi_level_below_the_valence_edge_eV": 0.138, "fermi_level_below_the_conduction_edge_eV": 3.008, "absorption_edge's_rise_eV": 0.311, "optical_mass_in_electron_masses": 0.713, "unscreened_plasma_energy_eV": 1.15}, "undoped_in_a_uniform_background": {"gap_change_eV": 0.019, "fermi_level_below_the_valence_edge_eV": 0.145, "absorption_edge's_rise_eV": 0.28, "optical_mass_in_electron_masses": 0.689, "unscreened_plasma_energy_eV": 1.17}, "undoped_with_rigid_bands": {"fermi_level_below_the_valence_edge_eV": 0.145, "absorption_edge's_rise_eV": 0.262, "optical_mass_in_electron_masses": 0.686, "unscreened_plasma_energy_eV": 1.18, "states_at_the_fermi_level_per_eV_cm3": 7.2e+21}}, "band_at_the_fermi_surface": {"slope_over_the_undoped_band's": 0.96, "at_each_pair_of_k_points": [0.96, 0.96, 0.96, 0.96], "with_only_the_seven_nearest_put_down_to_the_array": 0.96, "with_the_array's_own_slowing": 0.95, "weight_kept_percent": 96, "on_the_dopant_percent": 0.4, "on_the_replaced_atom_when_undoped_percent": 0.7}, "scattering_potential_for_holes_eV_ang3": 4.0}, "LAK, a meta-GGA made for gaps and bonding": {"k_mesh": "6×6×6, shifted off Γ", "spin": "It was run without spin.", "outcome": "Each dopant gives 1 free hole to the host's valence band, or 6.9×10²⁰ cm⁻³.", "undoped_gap_eV": 2.323, "gap_change_eV": 0.051, "conduction_edge": {"shift_eV": 0.101, "weight_kept_percent": 97, "on_the_dopant_percent": 0.2}, "valence_edge": {"shift_eV": 0.05, "weight_kept_percent": 98, "on_the_dopant_percent": 0.4}, "free_holes": {"with_the_dopant": {"fermi_level_below_the_valence_edge_eV": 0.135, "fermi_level_below_the_conduction_edge_eV": 2.509, "absorption_edge's_rise_eV": 0.304, "optical_mass_in_electron_masses": 0.733, "unscreened_plasma_energy_eV": 1.14}, "undoped_in_a_uniform_background": {"gap_change_eV": 0.013, "fermi_level_below_the_valence_edge_eV": 0.14, "absorption_edge's_rise_eV": 0.27, "optical_mass_in_electron_masses": 0.713, "unscreened_plasma_energy_eV": 1.15}, "undoped_with_rigid_bands": {"fermi_level_below_the_valence_edge_eV": 0.141, "absorption_edge's_rise_eV": 0.258, "optical_mass_in_electron_masses": 0.709, "unscreened_plasma_energy_eV": 1.16, "states_at_the_fermi_level_per_eV_cm3": 7.4e+21}}, "band_at_the_fermi_surface": {"slope_over_the_undoped_band's": 0.97, "at_each_pair_of_k_points": [0.97, 0.97, 0.97, 0.97], "with_only_the_seven_nearest_put_down_to_the_array": 0.96, "with_the_array's_own_slowing": 0.95, "weight_kept_percent": 97, "on_the_dopant_percent": 0.5, "on_the_replaced_atom_when_undoped_percent": 0.7}, "scattering_potential_for_holes_eV_ang3": 4.0}, "agreement": "The methods agree on the number of free carriers. At the undoped lattice the gap widens in HSE06, r²SCAN, TASK and LAK. Against the rigid bands', the optical mass changes by no more than 8% in HSE06, r²SCAN, TASK and LAK."}, "run_times": ["PBEsol relaxation of a doped cell in VASP, 6 runs (64 atoms): 362 to 809 s each on 8 vCPUs (AMD EPYC, Intel Xeon).", "r²SCAN relaxation of a doped cell in VASP, 2 runs (64 atoms): 1,909 to 4,679 s each on 32 vCPUs (AMD EPYC, Intel Xeon).", "r²SCAN bands of the doped cell in VASP (64 atoms): 1,102 s on 32 vCPUs (AMD EPYC).", "r²SCAN stress of the doped cell in VASP (64 atoms): 1,427 s on 32 vCPUs (AMD EPYC).", "r²SCAN stress of the undoped cell in VASP (64 atoms): 1,134 s on 32 vCPUs (AMD EPYC).", "r²SCAN bands of the undoped cell in VASP (64 atoms): 1,264 s on 32 vCPUs (Intel Xeon).", "r²SCAN bands of the undoped cell with carriers in a uniform background in VASP (64 atoms): 1,247 s on 32 vCPUs (AMD EPYC).", "TASK bands of the doped cell in VASP (64 atoms): 2,111 s on 32 vCPUs (AMD EPYC).", "TASK bands of the undoped cell in VASP (64 atoms): 1,152 s on 32 vCPUs (Intel Xeon).", "TASK bands of the undoped cell with carriers in a uniform background in VASP (64 atoms): 2,470 s on 32 vCPUs (AMD EPYC).", "LAK bands of the doped cell in VASP (64 atoms): 1,004 s on 32 vCPUs (Intel Xeon).", "LAK bands of the undoped cell in VASP (64 atoms): 1,129 s on 32 vCPUs (AMD EPYC).", "LAK bands of the undoped cell with carriers in a uniform background in VASP (64 atoms): 803 s on 32 vCPUs (Intel Xeon).", "HSE06 bands of the doped cell in VASP (64 atoms): 5,164 s on 32 vCPUs (AMD EPYC).", "HSE06 bands of the undoped cell in VASP (64 atoms): 6,541 s on 32 vCPUs (AMD EPYC).", "HSE06 bands of the undoped cell with carriers in a uniform background in VASP (64 atoms): 5,053 s on 32 vCPUs (Intel Xeon)."]}